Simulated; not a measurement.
{"property": "adsorption energy", "adsorbate": "GeCl4", "adsorbate_name": "germanium tetrachloride", "adsorbate_formula": "Cl4Ge", "surface": "bare W(110)", "series": ["Adsorption of the compounds MCl4 on bare W(110), changing the central atom M", "Adsorption of GeCl4 on the close-packed faces of bare metals, changing the metal", "Adsorption of GeCl4 on the metals, nitrides and oxides that meet in selective deposition, changing the surface"], "definition": "The energy of the slab with one adsorbate, less those of the relaxed clean slab and the free adsorbate, so that a negative one means binding. It has no zero-point, thermal or spin–orbit term.", "method": "Plane-wave PAW DFT, with a dipole correction and Gaussian smearing of 0.2 eV, extrapolated to none. r²SCAN+rVV10 relaxed the slabs at a cutoff of 570 eV with a Γ-centred 3×3 mesh. rev-vdW-DF2 and vdW-DF2 each relaxed the lowest structure and its references again, with no search of its own (so a looser form may be lower in it) and with the slab scaled to its own lattice, at 510 eV (570 for vdW-DF2). The free adsorbate is in a box, at Γ with 0.01 eV of smearing. The DFT code's cutoffs are the middle of a smooth edge, and its single points have its search for lower electronic states. The slab's runs have no spin.", "slab": "The slab was cut from the bulk crystal, with 4 atomic layers. The lowest 2 are held at the bulk's places. Its cell has 64 W, and one adsorbate on one side, which is 0.88 per nm².", "search": "The learned potential PET-MAD with D3 and another learned potential proposed poses from 208 starts and 48 further moves. DFT took a few steps in 15 trials, and went on to relax 4. The search was for the whole molecule, and didn't look for its reactions, whose products may lie much lower. Starts were put in contact, so a barrier may lie between the gas and a structure here.", "known_errors": "Against 21 measured energies of atoms, CH₃, CO and NO on late transition metals, most at a higher coverage than ours, r²SCAN+rVV10 failed our check. It missed them by 0.55 eV on average (23% of their mean), always binding too strongly, and changes between like cases by 0.14 eV (38%). The other methods' errors in the energies were 20% in rev-vdW-DF2, 8% in vdW-DF2 and 8% in RPBE. For CO and NO alone r²SCAN+rVV10's error was 51%, and it put CO on another site on 4 of 5 metals where it is measured on top. None of those adsorbates had Cl or Ge. Against the RPA on its own structures, on Cu, Ru, Mo and TiN, r²SCAN+rVV10 bound molecules more strongly by 0.42 eV on average (44%, in 38 cases), and atoms and radicals by 0.45 eV (12%, in 17). rev-vdW-DF2 did so by 21% and 13%. In 70 random cases, two searches that were at least as thorough as this one differed by over 0.05 eV in five (by up to 1.2 eV, or about 50%), and in a sixth only one of them found a minimum with the molecule whole. So a lower structure is missed in a few per cent or more. In 25 cases, 1.3 to 2 times the area moved the energy by 0.02 eV on average (1%), and 0.19 at most. On ten metallic faces two more held layers moved CO's and O's energies by 0.06 eV on average (2%), and by 0.13 at most.", "outcome": "No start stayed whole when DFT relaxed it, even one that began with no bond to the surface, so there is no value for the whole adsorbate. The rest is for the lowest product of those starts or of the same at other sites, which needn't be the lowest that there is.", "energy_of_that_product_eV": {"r²SCAN+rVV10": -7.05, "rev-vdW-DF2": -6.51, "vdW-DF2": -5.15}, "agreement": "The 3 functionals agree on the sign. They span 1.90 eV, or 27% of r²SCAN+rVV10's value.", "in_r²SCAN+rVV10": {"geometry": {"about": "A bond here is a distance within 0.4 Å of the sum of two covalent radii, or 0.3 Å with H.", "binding": "It is split into ClGe (bonded to the surface's W) and 3 × Cl (bonded to the surface's W). Within the adsorbate 3 Ge–Cl bonds opened.", "bonds_to_the_surface": {"adsorbate Ge (which had bonds to 4 Cl) to surface W": {"ang": [2.48, 2.53, 2.74, 2.91], "bond_index_ICOBI": [0.6, 0.58, 0.41, 0.31]}, "adsorbate Cl (which had bonds to 1 Ge) to surface W": {"ang": [2.44, 2.48, 2.52, 2.52, 2.54, 2.56, 2.58, 2.59, 2.64], "bond_index_ICOBI": [0.4, 0.36, 0.33, 0.33, 0.32, 0.3, 0.3, 0.28, 0.26]}}, "height_of_its_lowest_Ge_over_the_outermost_W_ang": 1.88, "its_most_changed_bonds_free_and_adsorbed_ang": {"Ge–Cl": [[2.115, 2.159]]}, "largest_move_in_the_slab_but_for_H_ang": {"W": 0.13}, "shortest_distance_to_its_periodic_images_ang": 5.08}, "rVV10's_term_within_the_whole_eV": -0.79, "bader_charges_e": {"net_on_the_adsorbate's_atoms": -2.29, "at_its_closest_bonds_before_and_after": {"adsorbate Cl (which had bonds to 1 Ge)": [-0.49, -0.62], "adsorbate Ge (which had bonds to 4 Cl)": [1.98, 0.09], "surface W": [-0.06, 0.06]}}, "dipole_of_the_free_adsorbate_debye": 0.0, "work_function_clean_and_covered_eV": [4.99, 4.96], "d_band_centre_of_the_clean_site_from_the_fermi_level_eV": {"W": 0.0}, "other_relaxed_structures": [{"binding": "It is split into Cl2Ge (bonded to the surface's W) and 2 × Cl (bonded to the surface's W). Within the adsorbate 2 Ge–Cl bonds opened.", "energy_from_the_same_zero_eV": -5.19}], "structure": {"about": "In Å, from the slab's nearest atom, with z along the outward normal.", "cell_ang": [[10.951, 0.0, 0.0], [-3.65, 10.325, 0.0], [0.0, 0.0, 28.0]], "adsorbate": ["Ge 2.92 -3.86 1.88", "Cl 1.25 -0.77 1.95", "Cl 2.67 -3.98 4.02", "Cl 5.97 -6.13 1.92", "Cl 0.30 -6.15 1.90"], "nearest_atoms_of_the_slab": ["W 0.00 0.00 0.00", "W -0.95 -5.15 0.00", "W 3.80 -2.55 -0.04", "W 4.54 -5.16 0.09", "W 0.06 -7.79 0.00", "W 1.85 -5.24 0.04", "W 7.35 -5.18 0.01", "W 5.51 -7.75 -0.01", "W 2.81 -0.01 0.03", "W 1.00 -2.62 0.08", "W 8.28 -7.81 -0.05", "W 2.83 -7.81 -0.05"]}}, "as_the_other_functionals_relaxed_it": {"rev-vdW-DF2": {"lattice_longer_by_percent": 0.3, "bond_from_its_Ge_to_W_ang": 2.5}, "vdW-DF2": {"lattice_longer_by_percent": 2.7, "bond_from_its_Ge_to_W_ang": 2.54}}, "orbital_levels_from_the_vacuum_eV": {"about": "An empty level within 1.2 eV of the vacuum is left out.", "r²SCAN+rVV10": {"free_adsorbate": {"highest_filled": -8.57, "lowest_empty": -3.28}}}, "runs_below": "They are those on the slab with its adsorbate, and any that ran out of memory. The references' had like inputs, and are left out with their warnings. The first steps were stopped after six on purpose, which the DFT code can call a failure.", "run_times": ["relaxations with a learned potential, and not DFT (69 atoms): 28 s on one shared H100.", "search for poses with the learned potential PET-MAD-S 1.6.0 and D3 (69 atoms): 482 s on 16 vCPUs (Intel Xeon).", "r²SCAN+rVV10 first steps from several poses in the DFT code, 5 runs (69 atoms): 584 to 1,424 s each on 8 vCPUs (AMD EPYC).", "r²SCAN+rVV10 relaxation, 4 runs (69 atoms): 242 to 1,116 s each on 8 vCPUs (AMD EPYC).", "run in the DFT code that needed more memory, 2 runs: 329 to 551 s each on 8 vCPUs (AMD EPYC).", "r²SCAN+rVV10 single point (69 atoms): 617 s on 16 vCPUs (Intel Xeon).", "r²SCAN+rVV10 single point (69 atoms): 299 s on 8 vCPUs (AMD EPYC).", "rev-vdW-DF2 relaxation (69 atoms): 461 s on 8 vCPUs (Intel Xeon).", "rev-vdW-DF2 single point (69 atoms): 100 s on 8 vCPUs (AMD EPYC).", "vdW-DF2 relaxation (69 atoms): 1,397 s on 8 vCPUs (Intel Xeon).", "vdW-DF2 single point (69 atoms): 64 s on 16 vCPUs (AMD EPYC)."]}